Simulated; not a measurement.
{"formula": "Cr2IrTe6", "space_group": "C2/m", "property": "magnetic ground state among collinear orders", "method": {"name": "r²SCAN+rVV10", "program": "dft", "known_error": "On metals of V to Ni other than oxides and halides in our tests, it told rightly whether a magnet has a net moment or is an antiferromagnet in 82 of 96, made strong magnets' net moments 14% too large on average, and gave moments to 13 of 22 that have no magnetic order. Its competing phases and elements may have used any of our builds. Put on one zero, their energies agreed within 0.13 meV per atom in nine of ten, but about one magnetic run in fifty ended in another state."}, "notes": ["The moments are spins alone, and a site's is that within a sphere whose radius is about 0.4 of its atom's shortest bond.", "A label such as Te1 counts that element's sites, in the structure's order.", "The values with spin–orbit coupling rest on a further run, with no atom moved and the spins started along c. All the others leave it out.", "Plain r²SCAN's moments in the antiferromagnetic metals that we tested were about right where the measured ones are large, but 1 to 2 μB too high where those are about 2 μB or less. Plain r²SCAN also gives moments, small or large, to many metals that have no magnetic order."], "caution": "Some of these results are doubtful; see the notes after them.", "structure": {"cell": {"a": 13.497, "b": 3.91, "c": 8.896, "beta": 101.44}, "sites": [["Cr", "4i", 0.3294, 0, 0.6616], ["Ir", "2a", 0, 0, 0], ["Te", "4i", 0.0291, 0, 0.3054], ["Te", "4i", 0.3099, 0, 0.3532], ["Te", "4i", 0.3641, 0, 0.9728]], "relaxed_in": "r²SCAN+rVV10", "starting_structure": "a calculated one from the Alexandria database"}, "values": {"magnetic_order": "antiferromagnetic", "kind_of_order_is_decided_in_this_method": true, "net_moment_μB_per_formula_unit": 0.0, "site_moments_μB": {"Cr": [3.06, -3.06], "Te1": [0.11, -0.11], "Te2": [0.17, -0.17], "Te3": [0.07, -0.07]}, "with_spin_orbit": {"sizes_of_spin_moments_μB": {"Cr": 3.06, "Te": 0.12}}, "without_it_on_the_same_k_points": {"sizes_of_spin_moments_μB": {"Cr": 3.06, "Te": 0.12}}, "list_of_orders": [{"order": "spins opposed in none of the Cr–Cr pairs at 3.75 Å, none at 5.97 Å and all at 6.75 Å", "energy_meV_per_magnetic_atom": -13.4}, {"order": "the ground state's order (spins opposed in none of the Cr–Cr pairs at 3.75 Å, all at 5.97 Å and none at 6.75 Å)", "energy_meV_per_magnetic_atom": -11.1}, {"order": "spins opposed in none of the Cr–Cr pairs at 3.75 Å, all at 5.97 Å and all at 6.75 Å", "energy_meV_per_magnetic_atom": -6.4}, {"order": "parallel spins", "energy_meV_per_magnetic_atom": 0}, {"order": "spins opposed in all of the Cr–Cr pairs at 3.75 Å, none at 5.97 Å and all at 6.75 Å", "energy_meV_per_magnetic_atom": 14.1}]}, "ground_state": {"method": "r²SCAN+rVV10", "program": "dft", "energy_above_hull_meV_per_atom": 56}, "notes_on_the_results": {"notes": ["By their coarse meshes of k-points, the list's energies can be several meV off.", "Spins are parallel out to 3.91 Å, and opposed in all of the Cr–Cr pairs at 5.89 Å and in none at 6.69 Å.", "This is the lowest state found from 13 collinear starts. The list's distances and energies, per Cr, are from rougher runs with fewer k-points, on the structure relaxed from parallel spins. With the two compared states relaxed and with the full k-points, this state lies 14.9 meV per Cr below parallel spins. The order that is lowest in the list ends 0.2 meV per Cr above this one. The list leaves out further states, from +24 up."]}}